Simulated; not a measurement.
{"formula": "Na2CuCoF6", "space_group": "P2_1/c", "property": "band gap", "method": {"name": "HSE06, without phonons or spin–orbit coupling", "program": "dft", "known_error": "In our tests on 44 magnetic insulators of 3d metals, HSE06 missed the measured gap, mostly an edge of absorption, by 0.7 eV on average, and was usually too wide."}, "notes": ["The least direct gap is taken within one spin.", "Excitations within a partly filled d shell can absorb light far below this gap.", "The remaining notes are on the crystal's structure and ground state.", "r²SCAN+U can choose the wrong magnetic order, or give one to a crystal that really has none."], "values": {"band_gap_eV": 3.23, "gap_type": "between opposite spins", "valence_top_at": "Γ", "conduction_bottom_at": "Γ", "least_direct_gap_eV": 3.53, "least_direct_gap_at": "Γ", "sizes_of_the_largest_moments_within_atomic_spheres_μB": {"Co": 2.61, "Cu": 0.82}}, "structure": {"cell": {"a": 5.4, "b": 5.691, "c": 9.195, "beta": 124.92}, "sites": [["Na", "4e", 0.2748, 0.0668, 0.7564], ["Cu", "2a", 0, 0, 0], ["Co", "2d", 0.5, 0, 0.5], ["F", "4e", 0.1314, 0.0395, 0.2394], ["F", "4e", 0.2671, 0.6858, 0.0641], ["F", "4e", 0.3499, 0.1952, 0.0469]], "relaxed_in": "r²SCAN+U (U = 2.3 eV on Co)", "starting_structure": "a calculated one from the Alexandria database"}, "ground_state": {"method": "r²SCAN+U", "program": "dft", "energy_above_hull_meV_per_atom": 12, "band_gap_eV": 0.72, "magnetic_order": "ferrimagnetic"}, "notes_on_the_results": {"notes": ["The valence top is in the minority spin, and the conduction bottom in the other."]}, "run_times": {"this_property": ["HSE06 single point with band energies (20 atoms, 36 k-points, bands at 6 k-points, spin-polarised): 2.3 min on 16 vCPUs (Intel Xeon)."]}}